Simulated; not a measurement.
{"formula": "NaEu2O3", "space_group": "Immm", "property": "magnetic ground state among collinear orders", "method": {"name": "r²SCAN", "program": "dft", "known_error": "On compounds whose moments are Eu's in our tests, it told rightly whether a magnet has a net moment or is an antiferromagnet in 40 of 65, gave a net moment to 25 of the 51 antiferromagnets, and gave moments to all 6 that have no magnetic order. Its competing phases and elements may have used any of our builds. Put on one zero, their energies agreed within 0.13 meV per atom in nine of ten, but about one magnetic run in fifty ended in another state."}, "notes": ["The moments are spins alone, and a site's is that within a sphere whose radius is about 0.4 of its atom's shortest bond.", "A label such as O1 counts that element's sites, in the structure's order.", "The polarisation is averaged over about 0.1 eV.", "r²SCAN can make the volume of a compound of divalent Eu 5% too small. It also binds trivalent Eu too weakly, by about 0.6 eV for each Eu atom beyond its usual error, in our test against measurement.", "r²SCAN can choose the wrong magnetic order in a metal."], "caution": "Some of these results are doubtful; see the notes after them.", "structure": {"cell": {"a": 3.546, "b": 4.821, "c": 10.633}, "sites": [["Na", "2a", 0, 0, 0], ["Eu", "4i", 0, 0, 0.3388], ["O", "2d", 0.5, 0, 0.5], ["O", "4j", 0.5, 0, 0.1854]], "relaxed_in": "r²SCAN", "starting_structure": "a calculated one, made by putting other elements into a structure from the Materials Project or the Crystallography Open Database and relaxing it with the learned potential PET-OMat"}, "values": {"magnetic_order": "ferromagnetic", "kind_of_order_is_decided_in_this_method": false, "net_moment_μB_per_formula_unit": 13.0, "magnetisation_T": 1.67, "site_moments_μB": {"Eu": 6.34, "O1": -0.07, "O2": -0.07}, "spin_polarisation_at_fermi_level_percent": 100, "whole_band_gap_of_the_insulating_spin_eV": 4.59, "list_of_orders": [{"order": "parallel spins", "energy_meV_per_magnetic_atom": 0}, {"order": "spins opposed in none of the Eu–Eu pairs at 3.43 Å, 1/3 at 3.54 Å, all at 4.80 Å and none at 4.94 Å", "energy_meV_per_magnetic_atom": 0.3}, {"order": "spins opposed in half of the Eu–Eu pairs at 3.43 Å, 1/3 at 3.54 Å, none at 4.80 Å and half at 4.94 Å", "energy_meV_per_magnetic_atom": 7.7}, {"order": "spins opposed in none of the Eu–Eu pairs at 3.43 Å, 2/3 at 3.54 Å, none at 4.80 Å and none at 4.94 Å", "energy_meV_per_magnetic_atom": 12.5}, {"order": "spins opposed in all of the Eu–Eu pairs at 3.43 Å, 1/3 at 3.54 Å, all at 4.80 Å and all at 4.94 Å", "energy_meV_per_magnetic_atom": 14.1}]}, "ground_state": {"method": "r²SCAN", "program": "dft", "energy_above_hull_meV_per_atom": 0}, "notes_on_the_results": {"notes": ["Opposed spins lay about as low or lower in the rougher runs, and that order may not have been relaxed in the structure by which parallel spins then gained, so the kind of order isn't decided.", "By their coarse meshes of k-points, the list's energies can be several meV off.", "Its Eu has a moment of about 6 μB, which marks it as trivalent, or nearly so. The real trivalent ion has no moment in its ground state, since its orbital moment, which is left out here, cancels its spin. r²SCAN also puts its one empty majority-spin 4f level at or just above the Fermi level, which closes any real gap or makes it far too narrow.", "The pairs that O bridges at over 140° are Eu–O–Eu at 4.82 Å (168°) and 4.93 Å (180°).", "This is the lowest state found from 11 collinear starts. The list's distances and energies, per Eu, are from rougher runs with fewer k-points, on the structure to which parallel spins first relaxed. With the two compared states relaxed and with the full k-points, the best other state lies 11.3 meV per Eu higher. The list leaves out further states, from +12.9 up.", "Parallel spins gain 12.5 meV per Eu by a distortion that changes the crystal's symmetry, to which an opposed order led, and the comparison allows for that. Much of that gain may come from another filling of the f orbitals, and not from the atoms' moves.", "A distortion to a lower symmetry strains the crystal by up to 0.3%, which is averaged out in the structure that is given.", "It is a half-metal, with its gap in the minority spin. r²SCAN puts europium's filled 4f states too high, which often closes a gap, and then makes its magnetic order and spin polarisation unreliable. In that functional the crystal's electrons nearly fill whole bands, so the real one may well be a semiconductor."]}}